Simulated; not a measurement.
{"formula": "Sc2CoCuGa4", "space_group": "Amm2", "property": "plasma frequency and Fermi velocity", "method": {"name": "r²SCAN", "program": "The DFT code and BoltzTraP2 26.3.1", "known_error": "In our tests on 28 metals, its plasma frequencies missed the measured ones by 13% in the median and were mostly too high, most of all in the magnets Fe and FeSn, at 1.7 and 2.6 times the measured."}, "notes": ["BoltzTraP2 interpolated the bands from 701 irreducible k-points. The sums over the Fermi surface are at 300 K, without spin–orbit coupling. The plasma frequency is Drude's, unscreened. All electrons are taken to have one mean free path λ, which isn't calculated. Correlations that make electrons heavier are left out."], "values": {"plasma_frequency_eV": 3.64, "rms_fermi_velocity_1e5_m_per_s": 4.51, "resistivity_times_mean_free_path_1e-16_ohm_m2": 17.4, "lowest_plasma_frequency_eV": 2.64, "highest_plasma_frequency_eV": 4.55, "resistivity_times_mean_free_path_along_best_axis_1e-16_ohm_m2": 11.2, "resistivity_times_mean_free_path_along_worst_axis_1e-16_ohm_m2": 31.0}, "structure": {"cell": {"a": 6.445, "b": 4.014, "c": 9.587}, "sites": [["Sc", "2a", 0, 0, 0], ["Sc", "2b", 0.5, 0, 0.1503], ["Co", "2a", 0, 0, 0.2796], ["Cu", "2b", 0.5, 0, 0.8656], ["Ga", "4c", 0.1961, 0, 0.709], ["Ga", "4c", 0.2976, 0, 0.4359]], "relaxed_in": "r²SCAN", "starting_structure": "a calculated one from the Open Quantum Materials Database"}, "ground_state": {"method": "r²SCAN", "program": "dft", "energy_above_hull_meV_per_atom": 0, "magnetic_order": "none"}, "notes_on_the_results": {"notes": ["The plasma frequency is 4.55 eV along b, 3.48 along c and 2.64 along a, with a root mean square of 3.64. On their own k-mesh, these sums have 0.39 states per eV and atom at the Fermi level.", "The resistivity times λ is 11.2 × 10⁻¹⁶ Ω m² along b, 19.8 along c and 31.0 along a, with a harmonic mean of 17.4."]}, "run_times": {"this_property": ["r²SCAN single point with band energies (8 atoms, 360 k-points, bands at 108 k-points): 45 s on 4 vCPUs (AMD EPYC).", "r²SCAN single point with band energies, 4 runs (8 atoms, 360 k-points): from 18 s (bands at 285 k-points) to 29 s (bands at 701 k-points) on 16 vCPUs (AMD EPYC), summing to 85 s.", "BoltzTraP2, band interpolation and Boltzmann transport, 3 runs (8 atoms, 6 bands): from 4 s (108 irreducible k-points) to 6 s (701 irreducible k-points) on 4 vCPUs (Intel Xeon), summing to 14 s.", "Together these used 27 vCPU-minutes."]}}